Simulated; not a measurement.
{"material": "amorphous Nb₀.₇Ga₀.₃O₂.₂ on Si", "family": "amorphous insulators on silicon, germanium and other cubic channels", "design": {"channel": "Si", "host": "Nb", "guest": "Ga", "share": 0.3, "nitrogen": 0}, "what": "band alignment of amorphous Nb₀.₇Ga₀.₃O₂.₂ and Si(001), as the mean of 10 stacks", "method": "A stack is periodic, with two abrupt interfaces on Si(001), and has no native oxide, interlayer or hydrogen. No fixed charge is added. The insulator has just enough extra anions to take the electrons of the faces' cut bonds. The insulator was melted and quenched between the faces by the learned potential PET-MAD, with every mass set to 25 u, under restraints that keep the channel whole, its back bonds free of anions, the anions apart and the film unpolarised. Then r²SCAN relaxed it for up to about eight steps at one k-point, with the channel's inner planes held, and lined up the two sides by the potentials at their atoms. The insulator's edges are medians over 6 cells of the glass alone, which PET-MAD quenched and r²SCAN relaxed. They are from PBE0 with 1/ε∞ of exact exchange, in one snapshot of PET-MAD's zero-point and 300 K vibrations. The channel's edges are HSE06's at r²SCAN's lattice, with the valence edge raised as spin–orbit coupling raises r²SCAN's. The code is our DFT code, but for the channel's lattice and spin–orbit shift and the glass's ε∞, which are VASP's. VASP is version 6.6.1, in our patched build r9 for the channel, and our patched build r10 for the permittivity. Stacks and cells of the glass are tested by their structures, with limits of our own, and those that fail are left out of the means. A stack fails if no chain of bonds leads through its insulator, if it holds a molecule of N₂, or if it partly crystallised. A cell of the glass fails for either of the last two reasons, and also counts as partly crystallised if neighbouring cations' bond-order vectors q₆ overlap by over 0.5 on average. One with a bond between two anions is also run in r²SCAN on 2×2×2 k-points, and fails unless it has a gap of at least 0.5 eV there. Any that fail several tests are counted under only one. The method's own check against measurements was made without these tests. In 3 of the 6 cells of the glass that count, the conduction edge passes over a different number of empty levels in the snapshot than at rest, so its shift with the vibrations is partly a change of level. PET-MAD gives forces in two ways, as the gradient of its energy and by a quicker direct prediction, which needn't agree with it. The glass alone was quenched with the gradient. The stacks, and the glasses in the method's own check against measurements, were quenched with the direct forces. On average, the middles of the stacks' films are 83% as dense as the glass. In 1 of the 10 stacks that count, a cation is bonded to only a few of the film's anions, all on one side, and so may be reduced. In 1 of the 10 stacks that count, the potential bends inside the channel as if that had lost electrons to the film. The optical permittivity is from r²SCAN in VASP.", "check_against_measurements": {"summary": "This method failed its check, against internal photoemission from one group on 12 channels and photoemission from seven groups on silicon. Between channels, a change in the insulator's conduction edge over the channel's valence edge was 0.68 eV off (root mean square), where 0.5 was allowed and predicting no change gives 0.70. A change of insulator was 0.69 eV off for electrons, against 0.64, and 0.87 for holes, against 0.92. Without silica, both were about twice as far off as predicting no change. Against internal photoemission, the conduction edges of insulators other than silica lay 0.5 eV too low on silicon, on average, and 0.5 eV too high on germanium. Barriers for holes were 0.7 eV too high on average, and Al₂O₃'s and HfO₂'s on silicon 0.9 to 2.3 eV too high. Nine of the alloy channels weren't compared, SiGe among them. The channel's gap, which the barrier for electrons subtracts, is unchecked, as are the density, the permittivity and the bonds.", "properties": {}}, "caveats": ["The potential feels no long-range field, and it sets where the ions near the interface end up, and so the interface's dipole. Melting eight pairs again in r²SCAN moved their mean barriers by up to 0.7 eV, and the standard errors leave that out.", "A stack has a gap if r²SCAN gives it over 0.3 eV at its one k-point. The others are averaged in, and the mean is unsound if they are the majority.", "By our own rule, a cell is partly crystallised if its cations' strongest Bragg peak is over half a perfect crystal's. Glassy ones have 0.15 to 0.4 of it, and some lie between.", "The hybrid's gaps of these glasses can miss those of real films by about 2 eV either way. Silica's is 9.9 eV against a measured 8.9 (Afanas'ev and Stesmans, 2000)."], "percent_of_stacks_with_a_gap": 50.0, "channel_gap_ev": 1.117, "values": {"electron_barrier_ev": 0.515, "hole_barrier_ev": 3.847, "insulator_gap_ev": 5.479, "density_g_cm3": 4.046, "optical_permittivity": 3.763}, "standard_errors_of_sampling": {"electron_barrier_ev": 0.118, "hole_barrier_ev": 0.125, "insulator_gap_ev": 0.083, "density_g_cm3": 0.035, "optical_permittivity": 0.023}, "standard_deviation_between_stacks_ev": 0.352, "with_the_glass_edges_from": {"r2scan": {"electron_barrier_ev": -0.323, "hole_barrier_ev": 2.759}, "hse06": {"electron_barrier_ev": 0.017, "hole_barrier_ev": 3.48}, "dielectric_dependent_pbe0_at_rest": {"electron_barrier_ev": 0.43, "hole_barrier_ev": 3.977}}, "tests_of_the_structures": {"stacks": {"calculated": 10, "passed": 10}, "cells_of_the_glass": {"calculated": 6, "passed": 6}}, "definitions": "The barrier for holes is the channel's valence edge less the insulator's, and that for electrons is the insulator's conduction edge less the channel's. By our own rule, the glass's valence edge passes over one filled level for every 20 anions, which in oxides usually puts it 0.2 to 0.7 eV under the highest, and with nitrogen can put it further. Its conduction edge passes over up to as many empty levels that are spread over fewer than ten atoms.", "run_times": ["r²SCAN and HSE06 on the channel's crystal in our DFT code (8 atoms): 26 s on 16 vCPUs (Intel Xeon).", "melt and quench of the insulator on the channel with PET-MAD, 10 runs (219 atoms): 1,063 to 1,536 s each on 16 vCPUs (AMD EPYC).", "r²SCAN relaxation of the stack in our DFT code, 10 runs (219 atoms): 153 to 436 s each on 16 vCPUs (AMD EPYC, Intel Xeon).", "melt, quench and vibrations of the glass with PET-MAD, on its energy's gradient, 6 runs (96 atoms): 2,752 to 3,851 s each on 4 vCPUs (AMD EPYC).", "r²SCAN relaxation of the glass in our DFT code, 6 runs (96 atoms): 265 to 511 s each on 16 vCPUs (AMD EPYC, Intel Xeon).", "levels of the glass in our DFT code, once with HSE06 and twice with dielectric-dependent PBE0, 6 runs (96 atoms): 219 to 390 s each on 16 vCPUs (AMD EPYC, Intel Xeon)."]}